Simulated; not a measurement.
{"formula": "Ti3Pt4In", "space_group": "Pmma", "property": "magnetic ground state among collinear orders", "method": {"name": "r²SCAN", "program": "dft", "known_error": "On metals with no moment on V to Ni or in an f shell in our tests, it told rightly whether a magnet has a net moment or is an antiferromagnet in 4 of 7, gave moments to 7 of 18 that have no magnetic order, and made weak magnets' moments several times too large. Its competing phases and elements may have used any of our builds. Put on one zero, their energies agreed within 0.13 meV per atom in nine of ten, but about one magnetic run in fifty ended in another state."}, "notes": ["The moments are spins alone, and a site's is that within a sphere whose radius is about 0.4 of its atom's shortest bond.", "A label such as Ti1 counts that element's sites, in the structure's order.", "The values with spin–orbit coupling rest on a further run, with no atom moved and the spins started along c. All the others leave it out.", "r²SCAN can give a metal moments that are too large, or that the real one lacks, and can choose the wrong order."], "caution": "Some of these results are doubtful; see the notes after them.", "values": {"magnetic_order": "antiferromagnetic", "kind_of_order_is_decided_in_this_method": true, "net_moment_μB_per_formula_unit": 0.0, "site_moments_μB": {"Ti1": [0.53, -0.53], "Ti2": [0.69, -0.69]}, "with_spin_orbit": {"sizes_of_spin_moments_μB": {"Ti": {"from": 0.01, "to": 0.68}}}, "without_it_on_the_same_k_points": {"sizes_of_spin_moments_μB": {"Ti": {"from": 0.0, "to": 0.69}}}, "list_of_orders": [{"order": "the ground state's order (spins opposed in none of the Ti1–Ti2 pairs at 2.97 Å, all at 3.77 Å and all of the Ti1–Ti1 pairs at 5.70 Å)", "energy_meV_per_magnetic_atom": -8.4}, {"order": "spins opposed in none of the Ti1–Ti2 pairs at 2.97 Å, all at 3.77 Å, all of the Ti1–Ti3 pairs at 4.69 Å and none of the Ti1–Ti1 pairs at 5.70 Å (0.4 to 0.6 μB on Ti)", "energy_meV_per_magnetic_atom": -3.2}, {"order": "spins opposed in none of the Ti1–Ti2 pairs at 2.97 Å, none at 3.77 Å and all of the Ti1–Ti1 pairs at 5.70 Å", "energy_meV_per_magnetic_atom": -1.0}, {"order": "parallel spins (0.4 to 0.7 μB on Ti)", "energy_meV_per_magnetic_atom": 0}]}, "structure": {"cell": {"a": 9.267, "b": 5.68, "c": 4.851}, "sites": [["Ti", "2a", 0, 0, 0], ["Ti", "2e", 0.25, 0, 0.3831], ["Ti", "2f", 0.25, 0.5, 0.3964], ["Pt", "4h", 0, 0.2446, 0.5], ["Pt", "4k", 0.25, 0.2432, 0.8737], ["In", "2b", 0, 0.5, 0]], "relaxed_in": "r²SCAN", "starting_structure": "a calculated one from the Alexandria database"}, "ground_state": {"method": "r²SCAN", "program": "dft", "energy_above_hull_meV_per_atom": 80}, "notes_on_the_results": {"notes": ["By their coarse meshes of k-points, the list's energies can be several meV off.", "Spins are parallel out to 2.97 Å, and opposed in all of the Ti1–Ti2 pairs at 3.78 Å and in none of the Ti1–Ti1 pairs at 4.63 Å.", "This is the lowest state found from 35 collinear starts. The list's distances and energies, per magnetic atom, are from rougher runs with fewer k-points, on the structure relaxed from parallel spins. With the two compared states relaxed and with the full k-points, this state lies 8.0 meV per magnetic atom below parallel spins. The list leaves out further states, from +15.6 up. The atoms that count as magnetic here are 2/3 of the Ti."]}}